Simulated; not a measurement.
{"formula": "Na2PdH6", "space_group": "Fm-3m", "property": "electric field gradients and quadrupole couplings", "method": {"name": "r²SCAN", "program": "dft", "known_error": "In our tests on 74 crystals, 83 quadrupole couplings of various elements lay typically 10% from the measured ones, and within 25% four times in five, though small ones can be far off."}, "notes": ["The gradients are for atoms at rest. Vzz is the tensor's principal value of largest size. A coupling is the size of eQVzz/h, for the isotope's tabulated quadrupole moment Q (Stone, IAEA, INDC(NDS)-0833, 2021).", "Our tests had no ²H.", "The remaining notes are on the crystal's structure and ground state.", "The gap in r²SCAN is typically 20 to 30% too narrow, by our tests."], "structure": {"cell": {"a": 7.268}, "sites": [["Na", "8c", 0.25, 0.25, 0.25], ["Pd", "4a", 0, 0, 0], ["H", "24e", 0.2233, 0, 0]], "relaxed_in": "r²SCAN", "starting_structure": "a calculated one from the Alexandria database"}, "values": {"sites": {"Na": {"Vzz_1e21_V_per_m2": 0.0}, "Pd": {"Vzz_1e21_V_per_m2": 0.0}, "H": {"Vzz_1e21_V_per_m2": 1.06, "asymmetry": 0.0, "Vzz_axis": "along ⟨100⟩ (towards a neighbouring Pd)", "isotope": "2H", "quadrupole_coupling_size_MHz": 0.073, "highest_NQR_line_MHz": 0.055}}}, "ground_state": {"method": "r²SCAN", "program": "dft", "energy_above_hull_meV_per_atom": 0, "magnetic_order": "none"}, "notes_on_the_results": {"notes": ["Among the atoms of H, Vzz lies along 3 different directions."]}, "run_times": {"this_property": ["r²SCAN single point with electric field gradients (9 atoms, 432 k-points): 6 s on 4 vCPUs (Intel Xeon)."]}}